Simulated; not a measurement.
{"material": "amorphous Sb₁₈S₃₆Se₂₇Te₁₉", "family": "infrared chalcogenide glasses", "design": {"base": "S", "second": "Te", "second_percent": 19, "third": "Se", "third_percent": 27, "fourth": "Sb", "fourth_percent": 18}, "nominal_atomic_percent": {"S": 36.0, "Sb": 18.0, "Se": 27.0, "Te": 19.0}, "method": "One cell of this glass. A learned potential (a NEP) made a melt of about 100 atoms at 1400 K. The DFT code then cooled it on r²SCAN+rVV10's own forces, from 1200 to 300 K at 14 K/ps under 0.3 GPa, at Γ, with large-core PAW datasets, a cutoff of 300 eV, a smearing of 0.15 eV, steps of 7 fs and a loose convergence of the electrons. It then relaxed the atoms and the volume at 0 K, with its usual datasets. One cell's values scatter about the glass's. The load was chosen to bring six trial glasses near their measured densities when a learned potential cooled them. So fast a quench leaves more disorder than a real glass has, and the composition may really crystallise or unmix. The DFT code calculated the cells in r²SCAN+rVV10 at Γ, without spin. A cell counts as relaxed if no force is over 0.15 eV/Å. A learned potential proposes how the ions follow a strain or a field, and directions in which it slides are pinned. That can leave one cell's modulus a fifth too high. The moduli are Voigt's averages, an upper bound. Neighbours are counted within 0.4 Å of the sum of their covalent radii but not across four-membered rings, and their means are over the atoms. The mean bond length averages each kind of bond's median. The formation energy is from the elements' crystals, in the same build and at the same cutoff but on their own k-meshes, with no correction. The electrons' responses are plain r²SCAN's. ε∞ and the Born charges are by perturbation theory, on a shifted 2×2×2 mesh. The spectrum is the DFT code's, of independent electrons on a 2×2×2 mesh, with the empty bands raised by HSE06's shift. Tauc's line is fitted where α is 100,000 to 400,000 per cm. The index is at 1550 nm, from that spectrum alone. The index leaves out the defects' absorption, below the Tauc gap or under 0.25 eV in r²SCAN. From that cut up to the foot of the range of Tauc's fit, or to 0.2 eV above the cut if that is higher, ε₂ is capped by a curve of Tauc's form, (1 − cut/E)², which is scaled to meet the spectrum there, so that ε₂ falls to zero with no step. That shape is a choice. The cut, and the share of ε₂ that the cap keeps, are the whole glass's. A nearly gapless cell's index can be a fifth from the others'.", "check_against_measurements": "None of these values has been checked against measurements.", "atoms_in_the_cell": {"S": 36, "Sb": 18, "Se": 27, "Te": 19}, "density_g_per_cm3": 4.269, "youngs_modulus_gpa": null, "mean_coordination": 2.24, "mean_bond_length_angstrom": 2.479, "formation_energy_ev_per_atom": -0.031, "static_dielectric_constant": 13.417, "refractive_index": 2.913, "tauc_gap_ev": null, "bulk_modulus_gpa": null, "shear_modulus_gpa": null, "electronic_dielectric_constant": 8.43, "hse06_gap_between_levels_at_gamma_ev": 1.522, "failures": [], "structure_relaxed_by_dft": {"cubic_cell_side_angstrom": 14.54, "positions_angstrom": {"S": [[13.074, 12.289, 9.878], [11.085, 5.414, 9.037], [6.761, 6.394, 7.044], [6.038, 6.554, 12.42], [3.629, 8.917, 9.989], [7.1, 2.437, 2.42], [6.587, 11.754, 13.59], [3.59, 1.429, 2.073], [3.066, 10.226, 2.505], [5.04, 3.428, 14.076], [3.579, 12.03, 7.918], [3.216, 13.055, 4.76], [9.625, 6.428, 12.595], [0.295, 12.302, 8.915], [8.693, 7.483, 4.551], [3.943, 1.225, 8.199], [0.181, 0.044, 11.824], [10.622, 1.846, 2.62], [4.744, 2.916, 7.383], [1.108, 11.176, 12.219], [7.045, 12.881, 11.885], [8.571, 6.082, 5.984], [13.807, 9.843, 6.569], [8.82, 1.706, 13.835], [5.963, 3.55, 10.514], [5.32, 0.148, 9.303], [6.521, 8.409, 7.169], [1.502, 12.629, 3.702], [7.538, 9.058, 10.732], [1.512, 3.755, 3.561], [12.981, 8.466, 1.235], [8.202, 13.669, 1.956], [0.892, 4.059, 14.25], [7.711, 3.649, 11.58], [1.379, 2.821, 6.868], [12.704, 7.326, 4.529]], "Sb": [[6.941, 0.813, 0.577], [14.437, 9.052, 4.283], [13.739, 12.58, 12.952], [1.884, 0.968, 13.462], [10.754, 0.728, 0.417], [9.645, 8.66, 13.599], [4.902, 3.494, 2.047], [14.368, 4.122, 5.344], [11.841, 8.358, 6.581], [2.301, 12.971, 11.019], [2.659, 1.706, 4.451], [0.15, 1.106, 8.124], [5.247, 1.357, 11.539], [1.794, 9.36, 0.612], [1.413, 9.216, 8.688], [14.107, 2.638, 1.164], [7.884, 6.585, 10.792], [7.095, 4.779, 13.764]], "Se": [[12.335, 2.403, 13.795], [14.536, 13.624, 6.491], [2.887, 10.273, 6.796], [12.231, 8.707, 10.604], [13.563, 11.456, 1.501], [2.803, 2.112, 11.318], [7.2, 0.12, 5.906], [3.59, 13.588, 13.334], [14.053, 3.422, 10.575], [14.507, 13.532, 0.772], [12.084, 9.285, 12.872], [12.604, 2.19, 5.141], [8.929, 12.064, 11.083], [5.14, 2.551, 5.213], [12.867, 6.483, 8.113], [2.12, 7.809, 4.963], [8.967, 1.841, 9.159], [3.884, 9.217, 13.614], [1.574, 6.93, 1.63], [8.106, 12.7, 6.922], [10.464, 13.772, 11.641], [5.632, 8.381, 0.445], [0.543, 7.613, 12.571], [12.959, 4.661, 2.512], [12.452, 2.33, 7.476], [0.076, 14.329, 4.098], [11.622, 10.582, 9.324]], "Te": [[2.559, 6.184, 12.0], [12.027, 4.871, 11.169], [4.536, 11.096, 10.035], [11.078, 0.322, 9.415], [8.316, 9.382, 8.482], [1.58, 6.753, 7.232], [1.458, 4.968, 9.814], [14.124, 6.281, 0.131], [8.817, 1.927, 6.656], [10.674, 7.819, 1.59], [11.262, 12.368, 2.294], [5.194, 13.073, 3.29], [10.607, 12.583, 6.472], [8.594, 11.803, 0.402], [10.568, 10.753, 4.392], [7.496, 6.756, 2.524], [5.004, 8.695, 2.927], [6.334, 10.855, 4.314], [10.46, 4.204, 2.129]]}}, "notes_on_the_results": {"why_null": "Values of tauc_gap_ev that aren't known to be sound are left out. Values of youngs_modulus_gpa, bulk_modulus_gpa and shear_modulus_gpa that aren't known to be sound are left out."}, "run_times": ["melt and quench on a learned NEP in LAMMPS, and an anneal on PET-MAD-S 1.6, of which only 4 hot melts are used here, 6 runs (100 atoms): 1,067 to 1,202 s each on 4 vCPUs (AMD EPYC).", "r²SCAN+rVV10 dynamics in the DFT code, for one of a quench's four stages, 16 runs (100 atoms): 269 to 448 s each on one H100.", "r²SCAN+rVV10 relaxation, 4 runs (100 atoms): 132 to 523 s each on 8 vCPUs (AMD EPYC).", "r²SCAN optical spectrum and HSE06 levels in the DFT code, 4 runs (100 atoms): 124 to 505 s each on 16 vCPUs (AMD EPYC, Intel Xeon).", "r²SCAN+rVV10 elastic constants in the DFT code, with the ions' moves proposed by the learned potential PET-MAD-S 1.6, 4 runs (100 atoms): 243 to 568 s each on 16 vCPUs (AMD EPYC, Intel Xeon).", "r²SCAN response to a field in the DFT code, 3 runs (100 atoms): 19 to 22 s each on one H100.", "r²SCAN+rVV10 force constants in the DFT code, along moves proposed by the learned potential PET-MAD-S 1.6, 3 runs (100 atoms): 129 to 275 s each on 16 vCPUs (AMD EPYC, Intel Xeon)."]}